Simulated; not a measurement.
{"formula": "Ti2MnPtC", "space_group": "P4/mmm", "property": "relaxed structure and formation energy", "method": {"name": "r²SCAN", "program": "dft", "known_error": "On magnetic metals in our tests, it missed measured formation enthalpies by 0.08 eV per atom and volumes by 2% on average. Its competing phases and elements may have used any of our builds. Put on one zero, their energies agreed within 0.13 meV per atom in nine of ten, but about one magnetic run in fifty ended in another state."}, "notes": ["A learned potential took the relaxation's first steps, and DFT finished it. No distortion of lower symmetry was looked for, except any that an order of spins or orbitals brings, so the crystal may be unstable against one.", "The values with spin–orbit coupling rest on a further run, with no atom moved and the spins started along c. All the others leave it out.", "The hull is built from a list of measured and predicted phases of these elements, in the same method. Most of those were relaxed by a learned potential and then loosely by DFT, which in a few left the potential's cell as it was.", "In our tests the cohesive energies of 22 transition metals missed by 0.4 eV per atom on average, and a compound carries its elements' errors in proportion.", "The states at the Fermi level are averaged over about 0.1 eV.", "Our list of phases has no other structure of this formula, so none was compared.", "r²SCAN can give a metal moments that are too large, or that the real one lacks, and can choose the wrong order."], "values": {"formation_energy_eV_per_atom": -0.714, "energy_above_hull_meV_per_atom": 132, "cohesive_energy_eV_per_atom": 5.89, "band_gap_eV": 0.0, "states_at_fermi_level_per_eV_per_atom": 0.76, "unenhanced_sommerfeld_coefficient_mJ_per_K2_per_mol_of_atoms": 1.8, "density_g_per_cm3": 8.81, "volume_Å3_per_atom": 13.48, "magnetic_order": "antiferromagnetic", "kind_of_order_is_decided_in_this_method": true, "net_moment_μB_per_formula_unit": 0.0, "formation_energy_with_spin_orbit_eV_per_atom": -0.711, "band_gap_with_spin_orbit_eV": 0.0, "states_at_fermi_level_with_spin_orbit_per_eV_per_atom": 0.75, "dimensions_of_bonding": 3, "is_polar": false, "nearest_neighbours_Å": {"Mn–C": 1.94, "Ti–C": 2.08, "Ti–Pt": 2.85}, "neighbours": {"Ti": "2 C at 2.08 Å (180° apart), 4 Mn at 2.85 Å, 4 Pt at 2.85 Å and 4 Ti at 2.95 Å", "Mn": "2 C at 1.94 Å (180° apart), 8 Ti at 2.85 Å and 4 Pt at 2.95 Å", "Pt": "8 Ti at 2.85 Å and 4 Mn at 2.95 Å [cuboctahedron]", "C": "2 Mn at 1.94 Å and 4 Ti at 2.08 Å [CMn₂Ti₄ octahedron]"}, "shortest_distances_of_other_pairs_Å": {"Mn–Mn": 3.88, "Pt–Pt": 3.88}, "lowest_mixture_of_other_formulas": [{"formula": "Ti6C5", "space_group": "C2/m", "share_of_atoms": 0.367, "formation_energy_eV_per_atom": -0.984, "structure_is_from": "Alexandria"}, {"formula": "Mn3Pt", "space_group": "I4/mmm", "share_of_atoms": 0.267, "formation_energy_eV_per_atom": -0.479, "structure_is_by_analogy": true}, {"formula": "TiPt", "space_group": "P2_1/m", "share_of_atoms": 0.2, "formation_energy_eV_per_atom": -1.005, "structure_is_by_analogy": true}, {"formula": "Ti3PtC", "space_group": "R-3c", "share_of_atoms": 0.167, "formation_energy_eV_per_atom": -0.938, "structure_is_from": "Alexandria"}], "energy_above_that_mixture_meV_per_atom": 132}, "structure": {"cell": {"a": 4.167, "c": 3.882}, "sites": [["Ti", "2e", 0, 0.5, 0.5], ["Mn", "1a", 0, 0, 0], ["Pt", "1c", 0.5, 0.5, 0], ["C", "1b", 0, 0, 0.5]], "relaxed_in": "r²SCAN", "before_relaxation": {"source": "a calculated one from the Alexandria database", "space_group": "P4/mmm", "cell": {"a": 4.192, "c": 3.713}, "sites": [["Ti", "2e", 0, 0.5, 0.5], ["Mn", "1a", 0, 0, 0], ["Pt", "1c", 0.5, 0.5, 0], ["C", "1b", 0, 0, 0.5]]}}, "notes_on_the_results": {"notes": ["The formation energy is relative to ω-Ti (lower in r²SCAN than its usual form), antiferromagnetic δ-Mn (lower in r²SCAN than its usual form), fcc Pt and graphite."]}, "run_times": {"relaxation_and_ground_state": ["The learned potential PET-OMat, first guess at the structure, which DFT may not use (5 atoms): 8 s on 4 vCPUs (Intel Xeon).", "r²SCAN single point, 13 runs: from 7 s (5 atoms, 128 k-points, spin-polarised) to 42 s (10 atoms, 648 k-points, spin-polarised) on 4 vCPUs (Intel Xeon), summing to 3.7 min.", "r²SCAN single point (20 atoms, 180 k-points, spin-polarised, light settings): 16 s on 16 vCPUs (AMD EPYC).", "r²SCAN relaxation, 3 runs (5 atoms, 588 k-points): from 10 s (2 steps) to 25 s (spin-polarised, 6 steps) on 4 vCPUs (Intel Xeon), summing to 51 s.", "r²SCAN relaxation, 5 runs (spin-polarised): from 7 s (10 atoms, 294 k-points, 5 steps) to 51 s (20 atoms, 168 k-points, 5 steps) on 16 vCPUs, summing to 2.4 min.", "r²SCAN single point with band energies (10 atoms, 648 k-points, bands at 165 k-points, spin-polarised): 19 s on 16 vCPUs (Intel Xeon).", "r²SCAN single point with density of states (10 atoms, 128 k-points, 1,024-point k-mesh for the density of states, spin-polarised): 13 s on 16 vCPUs (Intel Xeon).", "r²SCAN+SOC single point with density of states (10 atoms, 128 k-points, 1,024-point k-mesh for the density of states): 26 s on 16 vCPUs (Intel Xeon).", "Together these used 77 vCPU-minutes."]}}